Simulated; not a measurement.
{"formula": "Hg3Te2Cl2", "space_group": "I2_13", "property": "Seebeck coefficient against doping and temperature", "of": {"carriers": "electrons"}, "method": {"name": "Boltzmann equation at a constant relaxation time, on HSE06's bands with spin–orbit coupling, as our own script fitted them to its levels and r²SCAN's", "program": "The DFT code and BoltzTraP2 26.3.1", "known_error": "In our only tests with gaps over 1 eV in r²SCAN, on three oxides and TiCoSb, whose gaps reach 2.2 eV, it fell short of all 14 measured coefficients, typically by a third."}, "notes": ["BoltzTraP2 interpolated the bands from 148 k-points that symmetry leaves distinct, and misses further points near the edges by about 2 meV.", "Each mass is that of one parabolic band with as many electrons and the same conductivity or Seebeck coefficient.", "While one sign of carrier conducts, the coefficient depends on how the relaxation time changes with energy, and not on its length. The second set of values has scattering in proportion to the density of states, which in doped crystals missed measurements by more, nearly always falling short, and sometimes had the wrong sign.", "The highest power factor is sought among the dopings of 10¹⁷ to 10²¹ per cm³ that give the coefficient the carriers' own sign, and leave the Fermi level within 0.5 eV of the gap.", "Doping only moves the Fermi level in the static crystal's bands, which is crude at 10²¹ per cm³. Phonon drag and polarons are left out, and whether the crystal can be so doped or so heated isn't calculated.", "The remaining notes are on the crystal's structure and ground state.", "The gap in r²SCAN+rVV10 is typically 20 to 30% too narrow, by our tests."], "structure": {"cell": {"a": 9.312}, "sites": [["Hg", "12b", 0.3129, 0, 0.25], ["Te", "8a", 0.2861, 0.2861, 0.2861], ["Cl", "8a", 0.0272, 0.0272, 0.0272]], "relaxed_in": "r²SCAN+rVV10", "starting_structure": "a measured one from the Crystallography Open Database"}, "values": {"net_doping_per_cm3": [1e+18, 1e+19, 1e+20, 1e+21], "seebeck_coefficient_microvolt_per_K": {"300 K": [-518, -321, -140, -37], "600 K": [-606, -409, -218, -73], "900 K": [-660, -462, -268, -104]}, "seebeck_coefficient_with_scattering_by_density_of_states_microvolt_per_K": {"300 K": [-471, -277, -104, -15], "600 K": [-558, -361, -173, -33], "900 K": [-607, -410, -216, -54]}, "conductivity_over_relaxation_time_1e18_per_ohm_m_s": {"300 K": [0.053, 0.53, 5.2, 47], "600 K": [0.051, 0.51, 5.0, 46], "900 K": [0.049, 0.49, 4.8, 44]}, "fermi_level_above_the_conduction_band_bottom_eV": {"300 K": [-0.09, -0.03, 0.05, 0.29], "600 K": [-0.24, -0.12, 0.02, 0.27], "900 K": [-0.4, -0.22, -0.03, 0.26]}, "conductivity_mass_in_electron_masses": {"300 K": [0.54, 0.54, 0.54, 0.6], "600 K": [0.55, 0.55, 0.56, 0.62], "900 K": [0.58, 0.58, 0.58, 0.64]}, "seebeck_mass_in_electron_masses": {"300 K": [1.2, 1.2, 1.2, 1.2], "600 K": [1.2, 1.2, 1.2, 1.3], "900 K": [1.2, 1.2, 1.2, 1.3]}, "highest_power_factor_over_relaxation_time_1e10_W_per_m_K2_s": {"300 K": 10, "600 K": 28, "900 K": 50}, "doping_at_that_power_factor_per_cm3": {"300 K": 1e+20, "600 K": 3e+20, "900 K": 6e+20}, "seebeck_coefficient_at_that_power_factor_microvolt_per_K": {"300 K": -134, "600 K": -132, "900 K": -139}, "gap_of_these_bands_eV": 2.71}, "ground_state": {"method": "r²SCAN+rVV10", "program": "dft", "energy_above_hull_meV_per_atom": 0, "magnetic_order": "none"}, "notes_on_the_results": {"notes": ["The bands are r²SCAN's, corrected by a fit to HSE06's own levels at 45 k-points. Near the edges the fit misses a point that is left out of it by about 8 meV, on average.", "The bands have a gap of 2.71 eV, against a gap of 2.07 eV in r²SCAN with spin–orbit coupling.", "Within 0.3 eV of their bottom, the conduction bands have minima at Γ (one valley, shared by 2 bands) and at Γ (one valley, 0.28 eV higher). Near the valence band's top the fit misses one of HSE06's own levels by 38 meV.", "The remaining notes are on the crystal's structure and ground state.", "An estimate puts this formula's other structure higher. It rests on a stored DFT result in the DFT code's r²SCAN, shifted by a fit to the scale of the DFT code's r²SCAN+rVV10. Only the shift depends on a structure that a learned potential relaxed."]}, "run_times": {"this_property": ["r²SCAN single point, 2 runs (14 atoms): 10 s (3×3×3 k-mesh) and 11 s (5×5×5 k-mesh) on 4 vCPUs.", "r²SCAN single point with band energies, 4 runs (14 atoms, 3×3×3 k-mesh): from 20 s (bands at 33 k-points) to 49 s (bands at 38 k-points) on 4 vCPUs, summing to 2.4 min.", "r²SCAN+SOC single point with band energies, 7 runs (14 atoms, 3×3×3 k-mesh): from 8 s (bands at 3 k-points) to 2.3 min (bands at 43 k-points) on 16 vCPUs, summing to 4.7 min.", "Gaussian-process model of a hybrid's correction to the bands, 4 runs: 1 to 3 s each on 4 vCPUs (AMD EPYC), summing to 8 s.", "HSE06+SOC single point with band energies, 4 runs (14 atoms, 2×2×2 k-mesh, light settings): from 3.6 min (bands at 9 k-points) to 4.3 min (bands at 12 k-points) on 32 vCPUs (Intel Xeon), summing to 16 min.", "BoltzTraP2, band interpolation and Boltzmann transport (14 atoms, 42 bands, 148 irreducible k-points): 9 s on 4 vCPUs (AMD EPYC).", "BoltzTraP2, band interpolation and search for valleys (14 atoms, 42 bands, 148 irreducible k-points): 4 s on 4 vCPUs (AMD EPYC).", "Together these used 9.8 vCPU-hours."]}}